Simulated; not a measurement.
{"formula": "Ag2GeTe2S", "space_group": "Cmc2_1", "property": "doping limits", "method": {"name": "r²SCAN+rVV10 supercells of the charged native defects, at one k-point, corrected for their size, and set against HSE06's band edges", "program": "VASP 6.6.1, with our DFT code for the band edges and the permittivity, and pydefect 0.10.1 for the correction", "known_error": "Where two crystals' limits differed by 0.75 eV or more, the one with the lower value had reached the higher measured carrier density in 26 of 26 p-type pairs, mostly against three oxides, and 36 of 47 n-type ones, and in wide gaps the limits can be too hopeful by 0.7 eV or more."}, "notes": ["A limit is the Fermi level at which the first of these native defects costs nothing, and says nothing of whether a dopant dissolves or is shallow.", "The remaining notes are on the crystal's structure and ground state.", "r²SCAN+rVV10 puts Cu's and Ag's filled d levels too high, so such a compound's gap is typically 0.6 to 1.1 eV too narrow, and can close."], "caution": "Some of these results are doubtful; see the notes after them.", "values": {"host_band_gap_eV": 0.68, "p_type_limit_above_valence_band_eV": -0.23, "n_type_limit_below_conduction_band_eV": null, "growth_for_these_limits": "the only one that competing phases leave"}, "structure": {"cell": {"a": 13.102, "b": 7.352, "c": 6.824}, "sites": [["Ag", "8b", 0.1386, 0.1679, 0], ["Ge", "4a", 0, 0.355, 0.4977], ["Te", "8b", 0.1633, 0.1932, 0.3988], ["S", "4a", 0, 0.3616, 0.8517]], "relaxed_in": "r²SCAN+rVV10", "starting_structure": "a calculated one from the Alexandria database"}, "ground_state": {"method": "r²SCAN+rVV10", "program": "our DFT code", "energy_above_hull_meV_per_atom": 59, "magnetic_order": "none"}, "notes_on_the_results": {"notes": ["The limits are from vacancies of Ag, Ge, Te and S; interstitial Ag, Ge, Te and S; the antisites S on Ag, S on Ge, Te on Ag, Te on Ge, Ag on S, Ag on Te, Ge on Ag, Ge on S and Ge on Te. Net charges are in brackets, with any spin. With its electrons paired, each is taken at its usual charges, or, if it has none, at growing charges of both signs, up to one that is too great for it, and beyond 4 only as far as its ions' full charges lead. Unpaired electrons are tried where one of those states has a level for them. A listed state needn't be the defect's stable one anywhere in the gap, and at a high charge may include carriers that the host traps beside it. The supercell has 48 atoms, and its images lie 10.0 Å apart. There, at one mean-value k-point, away from Γ, VASP relaxed 58 defect structures with PBEsol, and then, with r²SCAN+rVV10, each defect's best at each charge that it held. A relaxation stops, often at its first step in the second functional, once it is predicted to gain under 4 meV more in the first or 8 meV in the second, and that gain is counted. One that runs out of steps may have up to 50 meV left. The size correction (after Kumagai and Oba) uses a static permittivity of 12.4 to 16.2 by axis, from our DFT code's perturbation theory with r²SCAN. That functional gives this crystal a direct gap of only 0.48 eV, so the permittivity is a rough one, from a coarse k-mesh that avoids the points of high symmetry.", "Aligned by the mean electrostatic potential, HSE06's valence-band top lies 0.29 eV below r²SCAN+rVV10's, and its conduction-band bottom 0.16 eV above r²SCAN+rVV10's, whose gap is 0.23 eV with the supercell's settings. These values leave out spin–orbit coupling, which narrows the ground state's gap by 0.03 eV. The chemical potentials are bounded by the crystal's competing phases, calculated in our DFT code with r²SCAN+rVV10 at 0 K. Any lower form of its own formula is ignored. These energies put the crystal 59 meV per atom above its competing phases of other formulas, so it is taken as level with them, which narrows the chemical potentials' range or fixes them. No growth is in equilibrium with so unstable a crystal. Its own atoms' chemical potentials are on average 0.06 eV higher than those that are used, and one element's may be many times that, which could shift a limit either way.", "p-type limit: −0.23 eV, counted from the valence-band top into the gap, and so inside the band. Only with the Fermi level there would interstitial Ag (+) cost nothing. By HSE06's edges that is too near the edge to tell whether p-type doping is hindered. This is with chemical potentials, counted from the elements at 0 K, of −0.12 eV for Ag, −0.14 eV for Ge, 0.00 eV for Te and −0.53 eV for S, in equilibrium with elemental Te, solid GeS₂ from the Materials Project, solid GeTe from Alexandria and solid Ag₈GeTe₆ (structure by analogy). The limit depends on how stable solid GeTe and solid Ag₈GeTe₆ really are, for which only a predicted structure was used.", "In that growth, with the Fermi level at the valence-band top, the formation energies, in the order in which the donors would pin it, are 0.23 eV for interstitial Ag (+), 0.78 eV for interstitial Ge (2+), 0.47 eV for Ge on Ag (+), 1.56 eV for Ge on Ag (3+), 1.78 eV for Te on Ag (3+), 1.19 eV for Te on Ag (2+, spin 1/2), 0.84 eV for Te on Ag (+), 1.02 eV for Ag on Te (+), 1.41 eV for S on Ag (+) and 1.72 eV for Ag on S (+). Where a defect costs more at a greater charge, by these energies it never takes that charge with the Fermi level in the gap. Interstitial Ag (+) has 3 Ag at 2.75 to 2.96 Å and 4 Te at 2.80 to 3.15 Å.", "n-type limit: not settled, since the whole cell rearranged around the Ge vacancy (4−), which might pin first. The structures that did settle put it at 0.16 eV or more, counted from the conduction-band bottom into the gap. With the Fermi level at that value, the Ag vacancy (−) costs nothing. This is in the same growth. The limit depends on how stable solid GeTe and solid Ag₈GeTe₆ really are, for which only a predicted structure was used.", "In that growth, with the Fermi level at the conduction-band bottom, the formation energies, in the order in which the acceptors would pin it, are −0.16 eV for the Ag vacancy (−), 0.24 eV for the S vacancy (2−), 0.72 eV for the Ge vacancy (3−, spin 1/2), 1.14 eV for Ag on S (3−), 0.54 eV for Ag on S (−), 1.18 eV for Ge on S (2−), 0.66 eV for Ge on S (−, spin 1/2), 0.74 eV for the S vacancy (−, spin 1/2), 1.53 eV for interstitial S (2−), 1.72 eV for Ge on Te (2−) and 1.51 eV for interstitial S (−, spin 1/2). Where a defect costs more at a greater charge, by these energies it never takes that charge with the Fermi level in the gap. For the Te vacancy (2−), interstitial Te (2−), a lower form of Ag on S (3−), Ag on Te (−) and Ag on Te (3−) there is only a rough estimate from PBEsol, by which each would pin the Fermi level later. Around the Ag vacancy (−), its nearest S (at first 2.52 Å away) moves about 0.15 Å inwards, and its 3 nearest Te (at first 2.75 to 2.87 Å away) move about 0.3 Å inwards.", "The S vacancy (2+), the S vacancy (+), the Te vacancy (2+), the Te vacancy (+), interstitial Ge (4+), interstitial Ge (3+), S on Ag (3+), S on Ag (2+), S on Ge (2+), S on Ge (+), Te on Ge (2+), Te on Ge (+), Ag on S (3+), Ag on S (2+), Ag on Te (3+), Ag on Te (2+) and Ge on Ag (2+) are left out, since each doesn't hold that charge here, and takes electrons from the valence band or from distant atoms. Whether a defect holds a charge was tested only in PBEsol or r²SCAN, so a state that is left out might be held with the Fermi level between r²SCAN's band edge and HSE06's. The p-type limit lies beyond r²SCAN's own band edge, so such a state could pin the Fermi level sooner. A hole or an electron in a wide orbital that is made of a band's own states is taken to move with that band's edge from r²SCAN to HSE06. The formation energies above include that change, which is 0.58 eV for Te on Ag (3+), 0.29 eV for Te on Ag (2+, spin 1/2), 0.58 eV for Ag on S (+), 0.58 eV for Ge on Ag (3+), 0.29 eV for the S vacancy (−, spin 1/2), 0.29 eV for the Ge vacancy (3−, spin 1/2) and 0.33 eV for Ge on S (2−)."]}, "run_times": {"this_property": ["Our DFT code, r²SCAN single point, 2 runs (12 atoms): 17 s (36 k-points) and 28 s (120 k-points) on 4 vCPUs (AMD EPYC).", "Our DFT code, r²SCAN single point with band energies, 2 runs (12 atoms, 72 k-points): 29 s (bands at 22 k-points) and 3.0 min (bands at 86 k-points) on 4 vCPUs (AMD EPYC).", "Our DFT code, HSE06 single point with band energies, 2 runs (12 atoms, 48 k-points): 3.8 min (bands at 4 k-points) and 3.8 min (bands at 5 k-points) on 16 vCPUs (AMD EPYC).", "Our DFT code, HSE06 single point (12 atoms, 48 k-points): 2.4 min on 16 vCPUs (AMD EPYC).", "Our DFT code, r²SCAN single point with band energies (12 atoms, 64 k-points, bands at 4 k-points): 19 s on 4 vCPUs (AMD EPYC).", "Our DFT code, r²SCAN DFPT permittivity and Born charges with their ground state (12 atoms, 36 k-points): 4.6 min on 16 vCPUs (AMD EPYC).", "Our DFT code, r²SCAN DFPT Γ-point phonons with their ground state (12 atoms, 36 k-points): 36 min on 16 vCPUs (AMD EPYC).", "pydefect, finite-size charge corrections, 80 runs: 2 to 3 s each on 4 vCPUs, summing to 3.3 min.", "Its runs, timed or not, include those on the perfect crystal, and any on an element, but not those behind its hull of competing phases."]}}